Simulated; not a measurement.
{"formula": "YBiSe3", "space_group": "R3m", "property": "band gap", "method": {"name": "HSE06, without phonons or spin–orbit coupling, but for the values that name the coupling", "program": "dft", "known_error": "In our tests on 56 compounds of Tl, Pb or Bi, HSE06 without spin–orbit coupling missed the measured gap by 0.5 eV on average, and was usually too wide."}, "notes": ["The change that spin–orbit coupling makes to the gap is from HSE06 made self-consistent with it.", "The gap with the coupling is the one to compare with measurement.", "In our tests on 16 gaps under 4 eV, HSE06 with the coupling was 0.2 eV narrower than measured on average, and it can be 1 eV narrower in an ionic crystal.", "Coordinates of k are in the reciprocal axes of the conventional cell."], "structure": {"cell": {"a": 4.126, "c": 29.047}, "sites": [["Y", "3a", 0, 0, 0], ["Bi", "3a", 0, 0, 0.201], ["Se", "3a", 0, 0, 0.3815], ["Se", "3a", 0, 0, 0.6048], ["Se", "3a", 0, 0, 0.8151]], "relaxed_in": "r²SCAN+rVV10", "starting_structure": "a calculated one, made by putting other elements into a structure from the Materials Project or the Crystallography Open Database and relaxing it with the learned potential PET-OMat"}, "values": {"band_gap_eV": 1.57, "gap_type": "direct", "valence_top_at": "zone-boundary point k = (0, 0, 1.5)", "conduction_bottom_at": "zone-boundary point k = (0, 0, 1.5)", "least_direct_gap_eV": 1.57, "band_gap_with_spin_orbit_eV": 0.72, "least_direct_gap_with_spin_orbit_eV": 0.72}, "ground_state": {"method": "r²SCAN+rVV10", "program": "dft", "energy_above_hull_meV_per_atom": 36, "band_gap_eV": 1.35, "band_gap_with_spin_orbit_eV": 0.57, "magnetic_order": "none"}, "run_times": {"this_property": ["HSE06 single point with band energies, 2 runs (5 atoms): 22 s (32 k-points, bands at 1 k-point) and 57 s (121 k-points, bands at 2 k-points) on 16 vCPUs.", "HSE06+SOC single point with band energies (5 atoms, 32 k-points, bands at 1 k-point): 53 s on 16 vCPUs (Intel Xeon).", "Together these used 35 vCPU-minutes."]}}